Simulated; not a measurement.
{"formula": "Fr2RbBiF6", "space_group": "P2_1/c", "property": "electric field gradients and quadrupole couplings", "method": {"name": "r²SCAN", "program": "dft", "known_error": "In our tests on 74 crystals, 83 quadrupole couplings of various elements lay typically 10% from the measured ones, and within 25% four times in five, though small ones can be far off."}, "notes": ["The gradients are for atoms at rest. Vzz is the tensor's principal value of largest size. A coupling is the size of eQVzz/h, for the isotope's tabulated quadrupole moment Q (Stone, IAEA, INDC(NDS)-0833, 2021, and for Bi arXiv:2503.19488). A site's number counts its element's sites in the structure's order. The gradients are calculated with harder PAW data than usual, which can change the gradients at elements other than Bi by about a tenth.", "Spin–orbit coupling is left out, which can move the gradients at and beside Bi. In our tests it moved some heavy elements' by next to nothing, and Bi's in Bi₂Se₃ by over half.", "The remaining notes are on the crystal's structure and ground state.", "Nearly all the compounds of Fr from which the hull is built are copies of like elements' compounds, so a missing competing phase is likelier than usual.", "Without spin–orbit coupling, the gap in r²SCAN of a compound of Pb, Bi or Po can be far wider than the real one, as it is in PbTe and Bi₂Te₃.", "With spin–orbit coupling a gap in r²SCAN is usually too narrow, so it needn't be nearer the real one than the gap without."], "values": {"sites": {"Fr": {"Vzz_1e21_V_per_m2": -7.87, "asymmetry": 0.12}, "Rb": {"Vzz_1e21_V_per_m2": 0.94, "asymmetry": 0.73, "isotope": "87Rb", "quadrupole_coupling_size_MHz": 3.03, "highest_NQR_line_MHz": 1.65}, "Bi": {"Vzz_1e21_V_per_m2": 1.18, "asymmetry": 0.75, "Vzz_axis": "at 51° to its shortest bond (to F)", "isotope": "209Bi", "quadrupole_coupling_size_MHz": 12.0, "highest_NQR_line_MHz": 1.91}, "F1": {"Vzz_1e21_V_per_m2": 3.9, "asymmetry": 0.09}, "F2": {"Vzz_1e21_V_per_m2": 3.82, "asymmetry": 0.08}, "F3": {"Vzz_1e21_V_per_m2": 3.87, "asymmetry": 0.09}}}, "structure": {"cell": {"a": 7.002, "b": 6.937, "c": 12.016, "beta": 125.23}, "sites": [["Fr", "4e", 0.2558, 0.0194, 0.7506], ["Rb", "2a", 0, 0, 0], ["Bi", "2d", 0.5, 0, 0.5], ["F", "4e", 0.2093, 0.0147, 0.2743], ["F", "4e", 0.2869, 0.7061, 0.0338], ["F", "4e", 0.3361, 0.2489, 0.0374]], "relaxed_in": "r²SCAN", "starting_structure": "a guess, made by putting other elements into another crystal's structure, with its cell estimated from like compounds, by learned potentials and a fit to DFT's volumes"}, "ground_state": {"method": "r²SCAN", "program": "dft", "energy_above_hull_meV_per_atom": 0, "magnetic_order": "none"}, "notes_on_the_results": {"notes": ["By Löwdin's projections, Bi's p orbital along the axis of Vzz holds 0.43 electrons, and the two across it 0.44 each on average. These counts move charge from anions to cations, so they compare only between sites with like neighbours, and to about 0.03 electron. In our tests an imbalance of under 0.2 electron followed the gradient poorly."]}, "run_times": {"this_property": ["r²SCAN single point with electric field gradients (20 atoms, 90 k-points, 800 eV cutoff): 42 s on 16 vCPUs (Intel Xeon).", "r²SCAN single point (20 atoms, 90 k-points): 29 s on 16 vCPUs (Intel Xeon).", "Together these used 19 vCPU-minutes."]}}